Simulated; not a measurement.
{"formula": "Zr2WSi2", "space_group": "P4/mbm", "property": "Bader charges", "method": {"name": "r²SCAN, with Bader's analysis of the density", "program": "our DFT code", "known_error": "In our tests on over 100 crystals, our DFT code's and VASP's mean charges of an element differed by 0.01 e in the median, and by about 0.3 e at most, in perchlorates, where our DFT code's match a calculation with all the electrons."}, "notes": ["A Bader charge is not an oxidation state: in a salt it's usually smaller, and in an alloy it also counts how the atoms share the space.", "Our own script averages the atoms' charges, and gives any maximum of the density on a bond between two like atoms of a non-metal or metalloid to those atoms.", "Electrons between the atoms, as in an electride, count as an atom's unless the density has a maximum there.", "The values leave out spin–orbit coupling."], "values": {"mean_charges_e": {"Zr": 1.47, "W": -0.39, "Si": -1.28}, "mean_basin_volumes_Å3": {"Zr": 13.6, "W": 21.4, "Si": 18.2}}, "structure": {"cell": {"a": 6.699, "c": 3.794}, "sites": [["Zr", "4g", 0.1748, 0.6748, 0], ["W", "2b", 0, 0, 0.5], ["Si", "4h", 0.372, 0.872, 0.5]], "relaxed_in": "r²SCAN", "starting_structure": "a calculated one from the Alexandria database"}, "ground_state": {"method": "r²SCAN", "program": "our DFT code", "energy_above_hull_meV_per_atom": 27, "magnetic_order": "none"}, "run_times": {"this_property": ["Our DFT code, r²SCAN single point with Bader charges (10 atoms, 504 k-points): 27 s on 4 vCPUs (AMD EPYC)."]}}